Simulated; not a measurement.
{"formula": "ScZr2Ru", "space_group": "Imm2", "property": "Bader charges", "method": {"name": "r²SCAN, with Bader's analysis of the density", "program": "our DFT code", "known_error": "In our tests on over 100 crystals, our DFT code's and VASP's mean charges of an element differed by 0.01 e in the median, and by about 0.3 e at most, in perchlorates, where our DFT code's match a calculation with all the electrons."}, "notes": ["Sites are numbered by element in the order of the structure's list, and are given only where an element's atoms differ by 0.05 e or more.", "A Bader charge is not an oxidation state: in a salt it's usually smaller, and in an alloy it also counts how the atoms share the space.", "Our own script averages the atoms' charges, and gives any maximum of the density on a bond between two like atoms of a non-metal or metalloid to those atoms.", "Electrons between the atoms, as in an electride, count as an atom's unless the density has a maximum there."], "structure": {"cell": {"a": 3.324, "b": 4.861, "c": 9.993}, "sites": [["Sc", "2a", 0, 0, 0], ["Zr", "2a", 0, 0, 0.4261], ["Zr", "2b", 0, 0.5, 0.2118], ["Ru", "2b", 0, 0.5, 0.7154]], "relaxed_in": "r²SCAN", "starting_structure": "a calculated one from the Alexandria database"}, "values": {"mean_charges_e": {"Sc": 1.21, "Zr": 0.61, "Ru": -2.43}, "charges_of_unlike_sites_e": {"Zr1": 0.38, "Zr2": 0.84}, "mean_basin_volumes_Å3": {"Sc": 12.5, "Zr": 19.9, "Ru": 28.5}}, "ground_state": {"method": "r²SCAN", "program": "our DFT code", "energy_above_hull_meV_per_atom": 37, "magnetic_order": "none"}, "run_times": {"this_property": ["Our DFT code, r²SCAN single point with Bader charges (4 atoms, 2,560 k-points): 32 s on 4 vCPUs (AMD EPYC)."]}}